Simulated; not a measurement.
{"formula": "Sb3AsTe6", "space_group": "P2_1/m", "property": "Seebeck coefficient against doping and temperature", "of": {"carriers": "holes"}, "method": {"name": "Boltzmann equation at a constant relaxation time, on r²SCAN's bands with spin–orbit coupling and without rVV10", "program": "The DFT code and BoltzTraP2 26.3.1", "known_error": "In our tests on six undoped semimetals at 300 K, it had the wrong sign in four, and missed the measured coefficients by 9 to 177 μV/K. In later tests with the DFT code on ScAs and WSi₂, whose bands overlap by over 1 eV, it had the right signs, and missed their small coefficients by up to 7 μV/K. In our tests on 18 doped crystals with gaps under 1 eV in r²SCAN, it missed 76 measured coefficients by 24 μV/K in the median, and nine in ten by under 100. Our checks add no k-points between the lines that a note describes, so a value can occasionally be off by several times what they show, above all where many bands cross near an edge, as in a supercell."}, "notes": ["The undoped values hang on the gap, and the coefficient above all on the assumption that electrons and holes have the same relaxation time.", "Each mass is that of one parabolic band with as many holes and the same conductivity or Seebeck coefficient. Those are of the holes alone, and count the undoped crystal's own among them.", "The values without an axis are for grains of all orientations side by side. In so low a symmetry the axes are the conductivity's principal ones, which are found anew at each doping and temperature.", "While one sign of carrier conducts, the coefficient depends on how the relaxation time changes with energy, and not on its length. The second set of values has scattering in proportion to the density of states, which in doped crystals missed measurements by more, nearly always falling short, and sometimes had the wrong sign.", "The highest power factor is sought among the dopings of 10¹⁷ to 10²¹ per cm³ that give the coefficient the carriers' own sign, and leave the Fermi level within 0.5 eV of the gap.", "Doping only moves the Fermi level in the static crystal's bands, which is crude at 10²¹ per cm³. Phonon drag and polarons are left out, and whether the crystal can be so doped or so heated isn't calculated.", "The remaining notes are on the crystal's structure and ground state.", "Without spin–orbit coupling, a narrow gap in r²SCAN+rVV10 of a compound of Sb, Te, Hg or Tl can be too wide as well as too narrow."], "caution": "Some of these results are doubtful; see the notes after them.", "values": {"net_doping_per_cm3": [1e+18, 1e+19, 1e+20, 1e+21], "seebeck_coefficient_microvolt_per_K": {"300 K": [-77, 293, 175, 36], "600 K": [-102, -63, 173, 73], "900 K": [-91, -81, 38, 98]}, "seebeck_coefficient_with_scattering_by_density_of_states_microvolt_per_K": {"300 K": [-240, -123, 113, 37], "600 K": [-130, -142, -96, 51], "900 K": [-97, -100, -114, 38]}, "seebeck_coefficient_by_axis_microvolt_per_K": {"best conducting": {"300 K": [-130, 291, 199, 51], "600 K": [-119, -83, 186, 89], "900 K": [-91, -81, 44, 113]}, "second": {"300 K": [-87, 307, 150, -2], "600 K": [-119, -87, 164, 32], "900 K": [-104, -98, 8, 60]}, "third": {"300 K": [98, 271, 168, 18], "600 K": [31, 76, 151, 50], "900 K": [-61, -45, 62, 71]}}, "conductivity_over_relaxation_time_1e18_per_ohm_m_s": {"300 K": [0.21, 0.36, 2.8, 14], "600 K": [1.8, 1.6, 2.3, 14], "900 K": [3.9, 3.8, 3.5, 13]}, "conductivity_over_relaxation_time_by_axis_1e18_per_ohm_m_s": {"best conducting": {"300 K": [0.33, 0.47, 3.8, 27], "600 K": [3.2, 2.8, 3.8, 27], "900 K": [7.2, 7.0, 6.4, 26]}, "second": {"300 K": [0.19, 0.4, 3.0, 7.6], "600 K": [1.5, 1.3, 1.9, 7.5], "900 K": [3.0, 2.9, 2.5, 6.7]}, "third": {"300 K": [0.11, 0.21, 1.6, 5.8], "600 K": [0.61, 0.63, 1.2, 5.7], "900 K": [1.5, 1.4, 1.6, 5.2]}}, "undoped_seebeck_coefficient_microvolt_per_K": {"300 K": -154, "600 K": -106, "900 K": -92}, "undoped_seebeck_coefficient_with_scattering_by_density_of_states_microvolt_per_K": {"300 K": -222, "600 K": -129, "900 K": -96}, "undoped_seebeck_coefficient_by_axis_microvolt_per_K": {"best conducting": {"300 K": -195, "600 K": -123, "900 K": -92}, "second": {"300 K": -173, "600 K": -122, "900 K": -105}, "third": {"300 K": 30, "600 K": 26, "900 K": -63}}, "undoped_conductivity_over_relaxation_time_1e18_per_ohm_m_s": {"300 K": 0.25, "600 K": 1.8, "900 K": 3.9}, "undoped_conductivity_over_relaxation_time_by_axis_1e18_per_ohm_m_s": {"best conducting": {"300 K": 0.4, "600 K": 3.2, "900 K": 7.3}, "second": {"300 K": 0.22, "600 K": 1.5, "900 K": 3.0}, "third": {"300 K": 0.11, "600 K": 0.61, "900 K": 1.5}}, "undoped_carriers_of_each_sign_per_cm3": {"300 K": 1.4e+18, "600 K": 1.6e+19, "900 K": 5.3e+19}, "fermi_level_below_the_valence_band_top_eV": {"300 K": [-0.09, -0.05, 0.02, 0.16], "600 K": [-0.14, -0.12, -0.04, 0.15], "900 K": [-0.16, -0.15, -0.09, 0.14]}, "conductivity_mass_in_electron_masses": {"300 K": [0.87, 0.88, 1.0, 2.1], "600 K": [1.3, 1.3, 1.4, 2.1], "900 K": [1.7, 1.7, 1.7, 2.3]}, "seebeck_mass_in_electron_masses": {"300 K": [1.7, 1.7, 1.7, 1.2], "600 K": [1.5, 1.5, 1.5, 1.3], "900 K": [1.4, 1.4, 1.4, 1.2]}, "highest_power_factor_over_relaxation_time_1e10_W_per_m_K2_s": {"300 K": 8.7, "600 K": 12, "900 K": 13}, "doping_at_that_power_factor_per_cm3": {"300 K": 1e+20, "600 K": 3e+20, "900 K": 7e+20}, "seebeck_coefficient_at_that_power_factor_microvolt_per_K": {"300 K": 172, "600 K": 149, "900 K": 120}, "gap_of_these_bands_eV": 0.13}, "structure": {"cell": {"a": 13.157, "b": 4.196, "c": 13.163, "beta": 112.34}, "sites": [["Sb", "2e", 0.0626, 0.25, 0.3101], ["Sb", "2e", 0.4157, 0.25, 0.8566], ["Sb", "2e", 0.6474, 0.25, 0.5666], ["As", "2e", 0.8007, 0.25, 0.0378], ["Te", "2e", 0.0518, 0.25, 0.9119], ["Te", "2e", 0.249, 0.25, 0.2529], ["Te", "2e", 0.399, 0.25, 0.0683], ["Te", "2e", 0.4418, 0.25, 0.6136], ["Te", "2e", 0.768, 0.25, 0.2225], ["Te", "2e", 0.8678, 0.25, 0.5258]], "relaxed_in": "r²SCAN+rVV10", "starting_structure": "a calculated one from the Alexandria database"}, "ground_state": {"method": "r²SCAN+rVV10", "program": "dft", "energy_above_hull_meV_per_atom": 42, "magnetic_order": "none"}, "notes_on_the_results": {"notes": ["The undoped crystal's own electrons and holes change the coefficient by 10 μV/K or more up to 10¹⁹ per cm³ at 300 K, up to 10²⁰ at 600 K and up to 10²⁰ at 900 K, and the second set's often at heavier doping and lower temperature too. Those values, of which some even have their sign reversed, hang on the gap, and on giving electrons and holes the same relaxation time. r²SCAN usually makes a gap too narrow. HSE06 gives these bands a gap of 0.28 eV.", "The bands have a gap of 0.13 eV, against a gap of 0.18 eV without spin–orbit coupling. A narrow gap or an overlap can change much with the method, and these results with it.", "The sums count the calculated bands' states within 1.2 eV of the band edges, with BoltzTraP2's limit on the Fermi function's argument (fd._FD_XMAX) set to 60. For the second set, our script finds the mean squared velocity at each energy in bins of 0.005 meV, on up to eight randomly shifted k-meshes.", "BoltzTraP2 interpolated the bands from 2,155 k-points that symmetry leaves distinct, and misses further points near the edges by about 1 meV. The crystal's lattice planes lie up to 12.2 Å apart, so each k-point near a band edge was put on a line of 16 across the zone, at right angles to those planes. As a check, the sums were repeated with lines of half as many, and with a Fourier series that is smoother from one line to the next, and on a coarser mesh of the interpolated bands, each time with other random shifts. That changes the given tables of Seebeck coefficients and conductivities by 3% or less, with a coefficient's size taken as at least 86 μV/K and at most 500.", "The remaining notes are on the crystal's structure and ground state.", "The ground state's band edges weren't searched for again with spin–orbit coupling, so its gap with that may be too wide."]}, "run_times": {"this_property": ["r²SCAN single point (20 atoms, 18 k-points): 24 s on 4 vCPUs (AMD EPYC).", "r²SCAN single point (20 atoms, 56 k-points): 14 s on 16 vCPUs (AMD EPYC).", "r²SCAN single point with band energies, 4 runs (20 atoms, 40 k-points): from 20 s (bands at 26 k-points) to 32 s (bands at 86 k-points) on 16 vCPUs (AMD EPYC), summing to 97 s.", "r²SCAN+SOC single point with band energies, 4 runs (20 atoms, 36 k-points): from 55 s (bands at 20 k-points) to 9.8 min (bands at 116 k-points) on 16 vCPUs, summing to 17 min.", "r²SCAN+SOC single point with band energies (20 atoms, 36 k-points, bands at 117 k-points): 7 s on one H100 GPU.", "r²SCAN+SOC single point with band energies, 14 runs (20 atoms, 36 k-points): from 2.4 min to 11 min (both of those: bands at 124 k-points) on 16 vCPUs (Intel Xeon), summing to 71 min.", "BoltzTraP2, band interpolation and Boltzmann transport, 4 runs (20 atoms, 17 bands): from 22 s (1,087 irreducible k-points) to 52 s (2,155 irreducible k-points) on 4 vCPUs (AMD EPYC), summing to 2.5 min.", "Together these used 24 vCPU-hours and 7 s of an H100."]}}